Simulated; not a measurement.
{"formula": "Ca2Pd4AuGa3", "space_group": "P-4m2", "property": "optical response and colour of a metal", "method": {"name": "r²SCAN", "program": "dft", "known_error": "In our tests on 21 metals, its reflectance near 633 nm missed the measured one by 4 percentage points in the median, but by 19 to 28 in copper, TiN and AuAl₂, and in an earlier test by 38 in VN."}, "notes": ["The spectrum is that of independent particles, without local fields or spin–orbit coupling. The free electrons' damping isn't calculated, but taken as 0.1 eV. The transitions between bands are smeared by 0.1 eV, and their lifetimes, which would smooth peaks and dips, are left out.", "A reflectance is a flat surface's at normal incidence, and the colour is that of its mirror reflection in daylight. They and ε are means over polarisations. The film is free-standing and has that mean ε, and the sunlight is AM1.5G. The sphere is far smaller than the wavelength, and a value for a range is a mean over photon energy.", "The lowest plasmon is taken as the first energy at which ε₁ rises through zero with an ε₂ under 2, or under 5 if that zero is sharp. The strongest peak of energy loss can lie far higher. Over 8 eV ε₁ often grazes zero, so the plasmon can be many eV wide, and another zero could have counted. Its energy hasn't been tested against measurement."], "structure": {"cell": {"a": 4.095, "c": 11.293}, "sites": [["Ca", "2g", 0, 0.5, 0.2596], ["Pd", "1a", 0, 0, 0], ["Pd", "1b", 0.5, 0.5, 0], ["Pd", "2g", 0, 0.5, 0.6564], ["Au", "1c", 0.5, 0.5, 0.5], ["Ga", "1d", 0, 0, 0.5], ["Ga", "2g", 0, 0.5, 0.8718]], "relaxed_in": "r²SCAN", "starting_structure": "a calculated one from the Alexandria database"}, "values": {"unscreened_plasma_energy_of_free_electrons_eV": 4.69, "least_unscreened_plasma_energy_over_polarisations_eV": 4.61, "polarisation_of_plasmon_and_onset": "none, as they are those of the mean ε", "lowest_plasmon_eV": 10.67, "interband_onset_eV": null, "reflectance_percent": {"450 nm": 52, "550 nm": 64, "633 nm": 69, "650 nm": 69}, "permittivity_at_633_nm": {"ε1": -12, "ε2": 14}, "interband_ε2": {"0.5 eV": 77, "0.75 eV": 55, "1 eV": 37, "1.25 eV": 31, "1.5 eV": 21, "2 eV": 13, "3 eV": 7.5, "5 eV": 5.2}, "plasmonic_quality_−ε1/ε2_at_633_nm": 0.85, "colour_CIELAB": {"L*": 84, "a*": 1, "b*": 11, "C*": 11}, "sunlight_absorbed_by_an_opaque_piece_percent": 32, "daylight_through_a_10_nm_film_percent": 36, "width_of_hyperbolic_range_eV": 0.0, "absorption_of_a_small_sphere_in_water_um2_per_um3": {"400 to 700 nm": 26, "700 to 1350 nm": 4.3}, "mean_interband_ε2_from_800_to_2500_nm": 42}, "ground_state": {"method": "r²SCAN", "program": "dft", "energy_above_hull_meV_per_atom": 94, "magnetic_order": "none"}, "notes_on_the_results": {"notes": ["The free electrons' plasma energy is 4.69 eV (4.6 across c and 4.9 along c). The mean ε₁ first rises through zero at 6.97 eV, but with an ε₂ of 2.9 that is too damped to count as a plasmon. With such a loss a zero counts only if its width is under a fifth of its energy, and this one's width is 3.19 eV. The lowest zero that is sharp, or has little loss, is the plasmon at 10.67 eV.", "The mean ε₂ of the transitions between bands is already over 1 at 0.3 eV, the lowest energy that is looked at, so no onset is given. A clear window, in which it stays under 1 just above the plasmon, is looked for only where the plasmon lies under 5 eV.", "At 633 nm, depending on the polarisation, it reflects 68% across c and 71% along c, a contrast of 3 points.", "The absorption of a small sphere of it in water has no strong, clear peak between 0.5 and 5 eV, but rises to 80 μm² per μm³ by 5 eV. The sphere's plasmon needs ε₁ near −3.5 and a small ε₂.", "From 6.35 eV to 6.82 eV, ε₁ is negative for one polarisation and positive for another, and that is the widest of several such stretches. But to count as hyperbolic it has to be larger in size than ε₂ in both, and no such range is 0.05 eV wide. Within that stretch it comes nearest at 6.44 eV, where ε is 0.15 + 3.3i across c and −0.98 + 2.9i along c."]}, "run_times": {"this_property": ["r²SCAN single point with independent-particle optics (10 atoms, 324 k-points, 162-point k-mesh for the optics, 165 bands, k·p interpolation between the k-points): 95 s on 4 vCPUs (Intel Xeon)."]}}